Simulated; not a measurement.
{"formula": "Ni2VAl", "space_group": "Fm-3m", "property": "surface energy and work function", "of": {"face": "(1 1 0)", "termination": "Ni2VAl, with Ni2VAl at 2.03 Å beneath it as cut"}, "method": {"name": "r²SCAN on a slab", "program": "dft", "known_error": "In our r²SCAN tests, work functions were 0.2 eV too low on average and up to 0.7 (37 faces of 16 crystals), and five elements' mean surface energies within 21% of measurement; compounds' are untested."}, "notes": ["The slab has no spin, so any moment that Ni would take up at the face is left out.", "The surface stress is rough: in our test on one face of a metal, it went from 0.8 to 1.9 N/m with the mesh and the thickness.", "The cut breaks 17.1 Ni–Al (2.49 Å), 17.1 Ni–Ni (2.87 Å), 17.1 Ni–V (2.49 Å) and 17.1 V–Al (2.87 Å) bonds per nm², for the two new faces together.", "The slab is bare and stoichiometric. A learned potential (PET-OMat) chose its cut and starting positions, from which r²SCAN relaxed it. A reconstruction may have been missed, and no other thickness was tried."], "values": {"surface_energy_J_per_m2": 2.11, "work_function_eV": 4.61, "tensile_surface_stress_averaged_over_directions_N_per_m": 2.9, "outer_atoms_move_out_from_slab_middle_A": {"Ni": -0.16, "V": -0.02, "Al": 0.08}}, "structure": {"cell": {"a": 5.748}, "sites": [["Ni", "8c", 0.25, 0.25, 0.25], ["V", "4a", 0, 0, 0], ["Al", "4b", 0.5, 0.5, 0.5]], "relaxed_in": "r²SCAN", "starting_structure": "a calculated one from the Materials Project", "slab": {"atoms": 28, "thickness_A": 14.2, "surface_cell": {"a": 4.06, "b": 5.75, "gamma": 90.0}}}, "ground_state": {"method": "r²SCAN", "program": "dft", "energy_above_hull_meV_per_atom": 40, "magnetic_order": "none"}, "run_times": {"this_property": ["The learned potential PET-OMat, first guess at the structure, which DFT may not use (4 atoms): 7 s on 4 vCPUs (Intel Xeon).", "The learned potential PET-OMat, screening and relaxations of candidate slabs, 3 runs (at most 112 atoms): from 30 s (1 face) to 51 s (7 faces) on 16 vCPUs, summing to 1.9 min.", "r²SCAN relaxation in a fixed cell, 4 runs (cell with vacuum): from 16 s (20 atoms, 81 k-points, 5 steps) to 59 s (40 atoms, 54 k-points, 5 steps) on 16 vCPUs (AMD EPYC), summing to 2.2 min.", "r²SCAN single point, 5 runs: from 17 s (20 atoms, 196 k-points, cell with vacuum) to 92 s (40 atoms, 112 k-points, cell with vacuum) on 16 vCPUs (AMD EPYC), summing to 3.5 min.", "r²SCAN single point, 3 runs (4 atoms): from 36 s (3,920 k-points) to 67 s (4,480 k-points) on 4 vCPUs (AMD EPYC), summing to 2.4 min.", "Together these used 2.2 vCPU-hours.", "These runs were for 4 cuts of its faces together."]}}